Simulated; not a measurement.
{"material": "amorphous Ti₅₇Ge₃₅Ta₈ oxide", "family": "optical oxide films and glasses", "design": {"base": "Ti", "second": "Ta", "second_percent": 8, "third": "Ge", "third_percent": 35, "fourth": null, "fourth_percent": 0}, "nominal_atomic_percent": {"Ge": 11.51, "O": 67.11, "Ta": 2.63, "Ti": 18.75}, "method": "One cell of this glass, which learned potentials quenched from the melt and DFT then relaxed. One cell's values scatter about the glass's. Springs kept the hot anions from pairing. So fast a quench leaves more disorder than a real glass has, and the composition may really crystallise or unmix. VASP then calculated the cells in r²SCAN+rVV10 at one k-point, without spin. A cell counts as relaxed if no force is over 0.15 eV/Å. A learned potential proposes how the ions follow a strain or a field, and directions in which it slides are pinned. That can leave one cell's modulus a fifth too high. The moduli are Voigt's averages, an upper bound. Neighbours are counted within 1.32 times the cation's usual distance to its three nearest anions, and their means are over the cations. The mean bond length averages each kind of bond's median. The formation energy is from the elements' crystals and molecules, whose runs had their own cutoff and k-meshes, with no correction. The electrons' responses are plain r²SCAN's. The spectrum is of independent electrons on a finer mesh, with the empty bands raised by HSE06's shift. Tauc's line is fitted where α is 30,000 to 200,000 per cm, and no gap is given where it ends well below the cells' lowest transitions. The index is at 633 nm, from ε∞ in a finite field, with that spectrum's dispersion.", "check_against_measurements": {"summary": "Against measurements on dense films and bulk glasses of oxides and oxynitrides, this method's mean error, and its root-mean-square error in a change, were: density 1% low and 5% (45 cases); Young's modulus 18% low and 21% (29 cases); index 1% high and 3% (34 cases); dielectric constant κ 3% low and 37% (76 cases); Tauc gap 13% low and 23% (31 cases, and 1 with no value). Over amorphous materials of all sorts, they were 1% high and 2% for 50 bond lengths, and 1% high and 13% for 53 coordination numbers. No formation energy or thermal conductivity was compared.", "properties": {"density": {"bar": "met", "least_change_taken_as_resolved": "12%"}, "Young's modulus": {"bar": "missed, with an error in a change of 21% (23% among films), against a bar of 11% and 64% for predicting no change", "least_change_taken_as_resolved": "26%"}, "refractive index": {"bar": "missed, with an error in a change of 4.1% among films, against a bar of 3.5% and 19% for predicting no change", "least_change_taken_as_resolved": "7%"}, "dielectric constant κ": {"bar": "missed, with an error in a change of 37% (45% among films), against a bar of 15% and 90% for predicting no change", "least_change_taken_as_resolved": "57%"}, "Tauc gap": {"bar": "missed, with an error in a change of 23%, against a bar of 9% and 39% for predicting no change", "least_change_taken_as_resolved": "26%"}, "mean bond length": {"bar": "missed, with an error in a change of 2.7% among films, against a bar of 2% and 22% for predicting no change", "least_change_taken_as_resolved": "4%"}, "mean coordination number": {"bar": "missed, with an error in a change of 13% (15% among films), against a bar of 10% and 69% for predicting no change", "least_change_taken_as_resolved": "17%"}}}, "atoms_in_the_cell": {"Ge": 12, "O": 67, "Ta": 2, "Ti": 19}, "density_g_per_cm3": 4.072, "youngs_modulus_gpa": 73.381, "mean_coordination": 4.727, "mean_bond_length_angstrom": 1.856, "formation_energy_ev_per_atom": -2.682, "bulk_modulus_gpa": 58.359, "shear_modulus_gpa": 28.433, "failures": [], "structure_from_the_learned_potential": {"cubic_cell_side_angstrom": 10.931, "positions_angstrom": {"Ge": [[5.944, 9.784, 8.146], [3.377, 2.184, 8.761], [8.258, 5.104, 1.987], [4.421, 8.615, 1.648], [7.469, 6.773, 5.46], [7.332, 0.713, 10.08], [0.646, 2.697, 3.035], [4.185, 1.293, 5.89], [10.085, 2.415, 6.012], [5.596, 5.179, 3.458], [6.184, 5.728, 8.037], [5.168, 4.088, 10.197]], "O": [[9.522, 10.661, 3.869], [1.868, 1.9, 0.603], [5.837, 8.09, 0.84], [10.753, 3.363, 1.64], [0.757, 0.97, 2.683], [3.132, 1.365, 7.263], [2.178, 3.556, 2.952], [6.222, 0.237, 0.502], [6.745, 7.986, 4.489], [2.0, 9.247, 2.754], [5.006, 2.721, 0.329], [8.451, 3.019, 5.998], [4.59, 9.037, 3.354], [1.369, 10.376, 10.619], [6.063, 4.391, 6.922], [9.999, 0.72, 6.354], [5.612, 3.428, 3.966], [0.469, 7.358, 0.512], [1.458, 10.22, 7.966], [6.609, 8.655, 9.274], [3.018, 8.02, 5.425], [10.714, 3.024, 4.489], [8.624, 7.344, 0.015], [0.04, 4.673, 9.686], [9.148, 1.075, 1.485], [4.677, 3.302, 8.687], [8.011, 3.362, 2.183], [4.062, 5.416, 10.53], [1.242, 10.214, 5.007], [4.19, 10.572, 5.267], [3.579, 0.813, 9.835], [9.514, 5.755, 2.995], [2.004, 6.024, 8.573], [2.007, 3.192, 9.172], [10.895, 9.847, 1.446], [7.985, 9.358, 1.87], [6.57, 5.017, 9.607], [3.153, 7.345, 1.522], [7.821, 2.35, 10.277], [4.247, 5.901, 4.403], [10.345, 5.207, 7.139], [10.549, 2.005, 10.497], [1.746, 4.904, 0.749], [3.758, 10.0, 0.791], [6.653, 5.817, 2.175], [9.204, 6.853, 5.399], [6.395, 0.5, 8.623], [5.821, 1.801, 6.078], [7.004, 5.251, 4.713], [6.426, 9.654, 6.488], [4.206, 9.636, 8.244], [9.01, 4.886, 0.392], [2.621, 8.3, 10.022], [10.081, 8.965, 6.876], [0.735, 6.974, 5.787], [6.754, 0.017, 3.847], [4.697, 6.636, 8.101], [2.203, 4.837, 6.344], [8.44, 10.308, 10.26], [4.287, 4.606, 2.235], [0.365, 2.784, 7.203], [7.367, 6.757, 7.225], [4.171, 1.25, 2.403], [3.299, 2.261, 4.772], [1.566, 6.046, 3.579], [10.584, 8.264, 3.493], [10.218, 7.123, 8.855]], "Ta": [[0.94, 4.488, 7.849], [7.497, 8.753, 0.089]], "Ti": [[0.396, 0.711, 0.688], [2.717, 10.01, 9.218], [10.27, 7.119, 6.979], [0.981, 3.358, 10.862], [2.671, 5.534, 2.057], [2.579, 6.192, 5.209], [3.92, 2.828, 3.18], [0.201, 10.036, 3.29], [4.505, 0.894, 0.653], [8.211, 10.892, 2.687], [1.519, 8.777, 0.825], [5.948, 9.644, 4.735], [9.004, 2.768, 0.729], [0.233, 10.314, 6.618], [6.71, 3.353, 5.66], [10.651, 6.664, 4.07], [10.182, 6.341, 10.435], [2.907, 9.412, 4.392], [3.389, 6.676, 9.386]]}}, "structure_relaxed_by_dft": {"cubic_cell_side_angstrom": 10.944, "positions_angstrom": {"Ge": [[6.007, 9.784, 8.165], [3.379, 2.178, 8.772], [8.242, 5.185, 1.932], [4.421, 8.622, 1.665], [7.461, 6.773, 5.436], [7.361, 0.717, 10.109], [0.642, 2.714, 3.062], [4.174, 1.279, 5.899], [10.068, 2.415, 6.039], [5.58, 5.157, 3.425], [6.189, 5.754, 8.045], [5.206, 4.063, 10.197]], "O": [[9.567, 10.689, 3.909], [1.93, 1.948, 0.598], [5.847, 8.136, 0.842], [10.762, 3.366, 1.655], [0.784, 0.991, 2.687], [3.115, 1.35, 7.275], [2.176, 3.584, 2.977], [6.202, 0.187, 0.464], [6.753, 7.995, 4.461], [2.017, 9.247, 2.764], [5.056, 2.69, 0.319], [8.433, 3.035, 6.023], [4.59, 9.05, 3.37], [1.413, 10.39, 10.593], [6.017, 4.431, 6.909], [9.998, 0.711, 6.385], [5.589, 3.409, 3.976], [0.49, 7.393, 0.469], [1.486, 10.192, 7.942], [6.694, 8.654, 9.292], [3.017, 8.009, 5.44], [10.696, 3.028, 4.507], [8.657, 7.352, 0.118], [0.058, 4.676, 9.702], [9.01, 1.127, 1.58], [4.702, 3.273, 8.689], [7.996, 3.451, 2.198], [4.073, 5.379, 10.52], [1.253, 10.24, 5.013], [4.195, 10.561, 5.291], [3.59, 0.796, 9.837], [9.506, 5.832, 2.939], [2.009, 6.028, 8.602], [2.009, 3.199, 9.187], [0.018, 9.902, 1.439], [7.99, 9.382, 1.919], [6.604, 5.011, 9.601], [3.166, 7.341, 1.51], [7.842, 2.359, 10.315], [4.185, 5.895, 4.313], [10.372, 5.209, 7.151], [10.581, 1.986, 10.564], [1.733, 4.93, 0.772], [3.734, 10.002, 0.803], [6.617, 5.849, 2.14], [9.202, 6.846, 5.387], [6.466, 0.492, 8.62], [5.803, 1.813, 6.106], [6.976, 5.254, 4.688], [6.461, 9.637, 6.498], [4.265, 9.644, 8.256], [9.034, 4.903, 0.362], [2.649, 8.313, 10.021], [10.118, 8.955, 6.864], [0.71, 6.959, 5.773], [6.747, 0.041, 3.905], [4.703, 6.67, 8.13], [2.201, 4.837, 6.343], [8.487, 10.334, 10.335], [4.289, 4.563, 2.19], [0.349, 2.78, 7.226], [7.38, 6.764, 7.212], [4.178, 1.226, 2.401], [3.273, 2.212, 4.757], [1.54, 6.081, 3.564], [10.605, 8.307, 3.495], [10.155, 7.114, 8.86]], "Ta": [[0.965, 4.487, 7.851], [7.528, 8.779, 0.126]], "Ti": [[0.524, 0.731, 0.661], [2.754, 10.007, 9.191], [10.247, 7.105, 6.977], [0.964, 3.413, 10.879], [2.68, 5.528, 2.091], [2.546, 6.201, 5.199], [3.91, 2.803, 3.176], [0.222, 10.074, 3.291], [4.509, 0.877, 0.641], [8.21, 10.901, 2.775], [1.551, 8.792, 0.812], [5.955, 9.646, 4.757], [8.987, 2.771, 0.793], [0.236, 10.32, 6.62], [6.686, 3.363, 5.678], [10.645, 6.694, 4.041], [10.182, 6.358, 10.448], [2.904, 9.411, 4.408], [3.401, 6.671, 9.42]]}}, "run_times": ["melt and quench on the learned potential PET-MAD-S 1.6 (with VASP's single points, to correct its pressure), 6 runs (97 to 101 atoms): 8,586 to 9,572 s each on 4 vCPUs (AMD EPYC).", "r²SCAN+rVV10 relaxation in VASP, 6 runs (97 to 101 atoms): 495 to 3,580 s each on 16 vCPUs (AMD EPYC, Intel Xeon).", "r²SCAN response to a field in VASP, 4 runs (97 to 101 atoms): 1,398 to 2,852 s each on 16 vCPUs (AMD EPYC, Intel Xeon).", "r²SCAN+rVV10 force constants in VASP, 4 runs (97 to 101 atoms): 1,308 to 1,628 s each on 16 vCPUs (AMD EPYC, Intel Xeon).", "r²SCAN+rVV10 elastic constants in VASP, 6 runs (97 to 101 atoms): 1,639 to 2,478 s each on 16 vCPUs (AMD EPYC, Intel Xeon).", "HSE06 levels in VASP, 4 runs (97 to 101 atoms): 289 to 363 s each on 16 vCPUs (AMD EPYC, Intel Xeon).", "r²SCAN optical spectrum in VASP, 4 runs (97 to 101 atoms): 628 to 1,147 s each on 16 vCPUs (AMD EPYC, Intel Xeon)."]}